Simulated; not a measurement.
{"formula": "Li6MnFe(CO3)2(PO4)2", "space_group": "Pm", "property": "electric field gradients and quadrupole couplings", "method": {"name": "r²SCAN+U (U = 1.7 eV on Mn and 2.5 eV on Fe)", "program": "dft", "known_error": "In our tests on 74 crystals, none a known magnet or with a U, 83 quadrupole couplings lay typically 10% from the measured ones, but small ones can be far off, and in four salts with nearly degenerate d orbitals Fe's Mössbauer splittings were mostly 1.6 to 3 times too large."}, "notes": ["The gradients are for atoms at rest. Vzz is the tensor's principal value of largest size. A coupling is the size of eQVzz/h, for the isotope's tabulated quadrupole moment Q (Stone, IAEA, INDC(NDS)-0833, 2021). A site's number counts its element's sites in the structure's order.", "The gradients are those of the magnetic state, whose order, uneven filling of the orbitals or slight distortion can give a site a gradient or an asymmetry that the structure's symmetry forbids. Where it makes a site's atoms differ, the largest is given. An NQR line leaves out the hyperfine field of that order, which would split it.", "The remaining notes are on the crystal's structure and ground state.", "In our tests on oxides, the gap in r²SCAN with a U missed measured ones by 0.5 eV on average, and was about as often too wide as too narrow.", "r²SCAN+U can choose the wrong magnetic order, or give one to a crystal that really has none."], "caution": "Some of these results are doubtful; see the notes after them.", "structure": {"cell": {"a": 4.949, "b": 6.4, "c": 8.529, "beta": 96.95}, "sites": [["Li", "1a", 0, 0, 0], ["Li", "1b", 0.3876, 0.5, 0.2062], ["Li", "2c", 0.4664, 0.2354, 0.8325], ["Li", "2c", 0.9229, 0.2702, 0.3712], ["Mn", "1a", 0.4159, 0, 0.4406], ["Fe", "1b", 0.9813, 0.5, 0.7695], ["C", "1a", 0.5346, 0, 0.1388], ["C", "1b", 0.8565, 0.5, 0.0623], ["P", "1a", 0.9286, 0, 0.6958], ["P", "1b", 0.4563, 0.5, 0.509], ["O", "1a", 0.0186, 0, 0.5314], ["O", "1a", 0.2853, 0, 0.1627], ["O", "1a", 0.6048, 0, 0.9982], ["O", "1a", 0.6137, 0, 0.6798], ["O", "1a", 0.7192, 0, 0.2606], ["O", "1b", 0.1066, 0.5, 0.039], ["O", "1b", 0.3603, 0.5, 0.6719], ["O", "1b", 0.6749, 0.5, 0.9389], ["O", "1b", 0.7721, 0.5, 0.5283], ["O", "1b", 0.784, 0.5, 0.2021], ["O", "2c", 0.0405, 0.1881, 0.798], ["O", "2c", 0.345, 0.3139, 0.4049]], "relaxed_in": "r²SCAN+U (U = 1.7 eV on Mn and 2.5 eV on Fe)", "starting_structure": "a calculated one from the Materials Project"}, "values": {"sites": {"Li1": {"Vzz_1e21_V_per_m2": -0.26, "asymmetry": 0.41, "isotope": "7Li", "quadrupole_coupling_size_MHz": 0.251, "highest_NQR_line_MHz": 0.129}, "Li2": {"Vzz_1e21_V_per_m2": -0.21, "asymmetry": 0.54, "isotope": "7Li", "quadrupole_coupling_size_MHz": 0.206, "highest_NQR_line_MHz": 0.108}, "Li3": {"Vzz_1e21_V_per_m2": 0.112, "asymmetry": 0.59, "isotope": "7Li", "quadrupole_coupling_size_MHz": 0.108, "highest_NQR_line_MHz": 0.057}, "Li4": {"Vzz_1e21_V_per_m2": 0.094, "asymmetry": 0.37, "isotope": "7Li", "quadrupole_coupling_size_MHz": 0.091, "highest_NQR_line_MHz": 0.046}, "Mn": {"Vzz_1e21_V_per_m2": -5.72, "asymmetry": 0.91, "Vzz_axis": "along b", "isotope": "55Mn", "quadrupole_coupling_size_MHz": 45.6, "highest_NQR_line_MHz": 12.3}, "Fe": {"Vzz_1e21_V_per_m2": 14.4, "asymmetry": 0.42}, "C1": {"Vzz_1e21_V_per_m2": 3.17, "asymmetry": 0.1}, "C2": {"Vzz_1e21_V_per_m2": 3.16, "asymmetry": 0.09}, "P1": {"Vzz_1e21_V_per_m2": -1.29, "asymmetry": 0.87}, "P2": {"Vzz_1e21_V_per_m2": 1.34, "asymmetry": 0.86}, "O1": {"Vzz_1e21_V_per_m2": 8.42, "asymmetry": 0.07, "isotope": "17O", "quadrupole_coupling_size_MHz": 5.21, "highest_NQR_line_MHz": 1.56}, "O2": {"Vzz_1e21_V_per_m2": 11.2, "asymmetry": 0.94, "isotope": "17O", "quadrupole_coupling_size_MHz": 6.95, "highest_NQR_line_MHz": 1.86}, "O3": {"Vzz_1e21_V_per_m2": 12.0, "asymmetry": 0.91, "isotope": "17O", "quadrupole_coupling_size_MHz": 7.42, "highest_NQR_line_MHz": 1.99}, "O4": {"Vzz_1e21_V_per_m2": 8.1, "asymmetry": 0.03, "isotope": "17O", "quadrupole_coupling_size_MHz": 5.01, "highest_NQR_line_MHz": 1.5}, "O5": {"Vzz_1e21_V_per_m2": 11.6, "asymmetry": 0.79, "isotope": "17O", "quadrupole_coupling_size_MHz": 7.18, "highest_NQR_line_MHz": 1.97}, "O6": {"Vzz_1e21_V_per_m2": 11.2, "asymmetry": 0.88, "isotope": "17O", "quadrupole_coupling_size_MHz": 6.93, "highest_NQR_line_MHz": 1.87}, "O7": {"Vzz_1e21_V_per_m2": 8.66, "asymmetry": 0.18, "isotope": "17O", "quadrupole_coupling_size_MHz": 5.36, "highest_NQR_line_MHz": 1.6}, "O8": {"Vzz_1e21_V_per_m2": 11.6, "asymmetry": 0.75, "isotope": "17O", "quadrupole_coupling_size_MHz": 7.16, "highest_NQR_line_MHz": 1.97}, "O9": {"Vzz_1e21_V_per_m2": 8.09, "asymmetry": 0.03, "isotope": "17O", "quadrupole_coupling_size_MHz": 5.01, "highest_NQR_line_MHz": 1.5}, "O10": {"Vzz_1e21_V_per_m2": 12.1, "asymmetry": 0.9, "isotope": "17O", "quadrupole_coupling_size_MHz": 7.48, "highest_NQR_line_MHz": 2.01}, "O11": {"Vzz_1e21_V_per_m2": 8.39, "asymmetry": 0.2, "isotope": "17O", "quadrupole_coupling_size_MHz": 5.19, "highest_NQR_line_MHz": 1.55}, "O12": {"Vzz_1e21_V_per_m2": 8.08, "asymmetry": 0.12, "isotope": "17O", "quadrupole_coupling_size_MHz": 5.0, "highest_NQR_line_MHz": 1.5}}}, "ground_state": {"method": "r²SCAN+U", "program": "dft", "energy_above_hull_meV_per_atom": 57, "magnetic_order": "antiferromagnetic"}, "notes_on_the_results": {"notes": ["By Löwdin's projections, Mn's d orbitals hold 5.22 electrons, and dxy + dx²−y² − (dxz + dyz)/2 − dz² is −0.03, with z along the axis of Vzz. These counts move charge from anions to cations, so they compare only between sites with like neighbours, and to about 0.03 electron. A positive imbalance makes Vzz more positive, but uneven p orbitals, which aren't counted, often outweigh it.", "Where the asymmetry is near 1, Vzz's sign and axis say little.", "The remaining notes are on the crystal's structure and ground state.", "The electrons with a U may settle in several states, and this is the lowest that a search found in this cell."]}, "run_times": {"this_property": ["r²SCAN+U single point with electric field gradients (52 atoms, 72 k-points, spin-polarised): 2.7 min on 16 vCPUs (Intel Xeon).", "r²SCAN+U single point (52 atoms, 72 k-points, spin-polarised): 4.2 min on 16 vCPUs (Intel Xeon).", "Together these used 1.9 vCPU-hours."]}}